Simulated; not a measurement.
{"formula": "MnF4", "space_group": "Pnma", "property": "relaxed structure and formation energy", "method": {"name": "r²SCAN+U+rVV10 (U = 1.7 eV on Mn)", "program": "dft", "known_error": "On oxides and halides with a U in our tests, it missed measured formation enthalpies by 0.03 eV per atom and volumes by 2% on average; but in 131 F-rich crystals, r²SCAN+rVV10, mostly without a U, made every volume smaller than the measured one, by 6% on average. Its competing phases and elements may have used any of our builds. Put on one zero, their energies agreed within 0.13 meV per atom in nine of ten, but about one magnetic run in fifty ended in another state."}, "notes": ["A learned potential took the relaxation's first steps, and DFT finished it. No distortion of lower symmetry was looked for, except any that an order of spins or orbitals brings, so the crystal may be unstable against one.", "The hull is built from a list of measured and predicted phases of these elements, in the same method. Most of those were relaxed by a learned potential and then loosely by DFT, which in a few left the potential's cell as it was.", "The energies of the metals with a U, and of O₂, F₂ and Cl₂, each have a shift that is fitted to measured formation enthalpies.", "In our tests on fluorides of Cr and Co, the method favoured the metal's higher valence by about 0.2 eV per metal atom, which bears on the energy above the hull.", "A label such as F1 counts that element's sites, in the structure's order.", "The formation energy is relative to Mn's fitted energy and F₂'s fitted energy.", "In our tests on five chlorides and bromides, the gap in r²SCAN with a U was up to 1.5 eV too narrow. We have tested no fluoride, whose gap may be several eV too narrow.", "r²SCAN+U+rVV10 can choose the wrong magnetic order, or give one to a crystal that really has none."], "structure": {"cell": {"a": 7.089, "b": 8.039, "c": 9.079}, "sites": [["Mn", "8d", 0.14, 0.0636, 0.2503], ["F", "4c", 0.0916, 0.25, 0.1249], ["F", "4c", 0.188, 0.25, 0.3762], ["F", "8d", 0.0897, 0.5791, 0.1175], ["F", "8d", 0.11, 0.5752, 0.6868], ["F", "8d", 0.1901, 0.576, 0.3864]], "relaxed_in": "r²SCAN+U+rVV10 (U = 1.7 eV on Mn)", "before_relaxation": {"source": "a guess, made by putting other elements into another crystal's structure, and relaxing or resizing it with learned potentials", "space_group": "Pnma", "cell": {"a": 7.201, "b": 8.32, "c": 9.96}, "sites": [["Mn", "8d", 0.1239, 0.0703, 0.2499], ["F", "4c", 0.0845, 0.25, 0.1329], ["F", "4c", 0.163, 0.25, 0.3669], ["F", "8d", 0.0831, 0.5674, 0.1258], ["F", "8d", 0.1262, 0.5822, 0.7004], ["F", "8d", 0.1654, 0.5646, 0.3764]]}}, "values": {"formation_energy_eV_per_atom": -2.397, "energy_above_hull_meV_per_atom": 38, "band_gap_eV": 1.98, "gap_is_direct": true, "least_direct_gap_eV": 1.98, "density_g_per_cm3": 3.36, "volume_Å3_per_atom": 12.94, "magnetic_order": "antiferromagnetic", "kind_of_order_is_decided_in_this_method": true, "net_moment_μB_per_formula_unit": 0.0, "dimensions_of_bonding": 1, "is_polar": false, "nearest_neighbours_Å": {"Mn–F": 1.7}, "neighbours": {"Mn": "6 F at 1.70 to 1.91 Å [MnF₆ octahedron, uneven bonds, angles 77 to 96°]", "F1": "2 Mn at 1.91 Å (103° apart)", "F2": "2 Mn at 1.91 Å (103° apart)", "F3": "1 Mn at 1.70 Å", "F4": "2 Mn at 1.86 and 1.87 Å (144° apart)", "F5": "1 Mn at 1.71 Å"}, "shortest_distances_of_other_pairs_Å": {"Mn–Mn": 3.0}, "lowest_mixture_of_other_formulas": [{"formula": "Mn2F7", "space_group": "P2_1", "share_of_atoms": 0.6, "formation_energy_eV_per_atom": -2.558, "structure_is_from": "the Materials Project"}, {"formula": "MnF5", "space_group": "Pbcm", "share_of_atoms": 0.4, "formation_energy_eV_per_atom": -1.971, "structure_is_by_analogy": true}], "energy_above_that_mixture_meV_per_atom": -74}, "measured": ["Measured on MnF4 (phase not stated): formation enthalpy -1108 kJ/mol (298 K).", "Measured on MnF4 (phase not stated): formation enthalpy -1108 kJ/mol, or -2.297 eV/atom (298 K)."], "notes_on_the_results": {"notes": ["Through its 6 F, Mn shares an edge with 1 Mn, and corners with 2 Mn (Mn–F–Mn 144°).", "The strongest bonds, judged by their lengths, form chains, and the shortest contact between those is F–F at 2.75 Å.", "The crystal lies 38 meV per atom above another structure of this formula, one from the Materials Project in space group I4_1/a. That structure has a formation energy of −2.435 eV per atom and 11.4 Å³ per atom, and is listed with 40 atoms in its primitive cell. On its own mesh of k-points, that structure's gap is 2.6 eV in r²SCAN+U+rVV10 (a full calculation may find another magnetic order, and a gap that differs by about 1 eV). The Materials Project or the COD lists a sample in that space group.", "The relaxed crystal is itself among the listed phases, one built by analogy.", "Occupations of the d shells' natural orbitals, out of 1 for each spin, with U = 1.7 eV on Mn: Mn, majority 0.99 × 3, 0.42, 0.36 and minority 0.31, 0.26, 0.18, 0.15, 0.14.", "The band gap is direct, at Γ. The valence bands are as high at a point near k = (0.25, 0, 0), to within 0.01 eV. Here k is in the reciprocal axes of the conventional cell."]}, "run_times": {"relaxation_and_ground_state": ["The learned potential PET-OMat, first guess at the structure, which DFT may not use (40 atoms): 15 s on 4 vCPUs (Intel Xeon).", "r²SCAN+U+rVV10 single point, 42 runs (spin-polarised): from 9 s to 35 s (both of those: 40 atoms, 3×3×3 k-mesh, light settings) on 16 vCPUs, summing to 14 min.", "r²SCAN+U+rVV10 relaxation, 7 runs (40 atoms, spin-polarised): from 16 s (24 k-points, 2 steps) to 78 s (24 k-points, 8 steps) on 16 vCPUs (AMD EPYC), summing to 5.3 min.", "r²SCAN+U+rVV10 single point (40 atoms, 3×3×3 k-mesh, light settings): 36 s on 16 vCPUs (AMD EPYC).", "r²SCAN+U+rVV10 single point with band energies, 2 runs (40 atoms, 72 k-points, spin-polarised): 42 s (bands at 13 k-points) and 84 s (bands at 61 k-points) on 16 vCPUs (AMD EPYC).", "Together these used 5.8 vCPU-hours."]}}